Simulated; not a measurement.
{"formula": "ZnSnO2", "space_group": "C2/m", "property": "band gap", "method": {"name": "HSE06, without phonons or spin–orbit coupling, but for the values that name the coupling", "program": "dft", "known_error": "In our tests on 31 oxides and halides of Zn, Cd, Ga, In, Ge, Sn or Sb, HSE06's gap was nearly always narrower than the measured one, by 0.55 eV on average."}, "notes": ["HSE06's band edges were sought on its k-mesh, at points where the ground state's bands lie at or near their edges, and where its own levels pointed to a narrower gap. So a place that symmetry doesn't fix is usually taken from those bands, and is only rough.", "The change that spin–orbit coupling makes to the gap is from HSE06 made self-consistent with it.", "Coordinates of k are in the reciprocal axes of the conventional cell."], "caution": "The crystal's structure or ground state is in some doubt; see the notes after the results.", "values": {"band_gap_eV": 2.4, "gap_type": "indirect", "valence_top_at": "near k = (0.88, 0.4, −0.6)", "conduction_bottom_at": "near k = (0.73, 0, −0.07)", "least_direct_gap_eV": 2.81, "least_direct_gap_at": "near k = (0.63, 0, 0.08)", "band_gap_with_spin_orbit_eV": 2.39, "least_direct_gap_with_spin_orbit_eV": 2.81}, "structure": {"cell": {"a": 16.065, "b": 3.383, "c": 11.895, "beta": 130.9}, "sites": [["Zn", "4i", 0.0848, 0, 0.1935], ["Zn", "4i", 0.1843, 0, 0.5887], ["Sn", "4i", 0.3209, 0, 0.9442], ["Sn", "4i", 0.4839, 0, 0.3318], ["O", "4i", 0.0752, 0, 0.976], ["O", "4i", 0.0879, 0, 0.3661], ["O", "4i", 0.3351, 0, 0.7736], ["O", "4i", 0.392, 0, 0.4347]], "relaxed_in": "r²SCAN", "starting_structure": "a calculated one from the Alexandria database"}, "ground_state": {"method": "r²SCAN", "program": "dft", "energy_above_hull_meV_per_atom": 128, "band_gap_eV": 1.93, "band_gap_with_spin_orbit_eV": 1.92, "magnetic_order": "none"}, "notes_on_the_results": {"notes": ["The remaining notes are on the crystal's structure and ground state.", "The crystal's relaxation began in space group P-1 with 16 atoms in the primitive cell, and ended within 0.03 Å of the higher symmetry of space group C2/m.", "Learned potentials relaxed some other structures of this formula and put them higher, and DFT didn't calculate them, so one may still be lower."]}, "run_times": {"this_property": ["HSE06 single point with band energies, 2 runs (16 atoms): 19 s (20 k-points, bands at 4 k-points) and 38 s (48 k-points, bands at 7 k-points) on 16 vCPUs (AMD EPYC).", "HSE06+SOC single point with band energies (16 atoms, 20 k-points, bands at 4 k-points): 2.2 min on 16 vCPUs (AMD EPYC).", "Together these used 50 vCPU-minutes."]}}